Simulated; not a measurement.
{"formula": "SrGa3(BO3)4", "space_group": "R32", "property": "magnetic moments under pressure", "method": {"name": "r²SCAN, from cells of slightly less and more volume with the shape and atoms relaxed, at 0 K", "program": "dft", "known_error": "In our tests of r²SCAN on three strongly magnetic metals, the net moment's fall with pressure was within 12% of the measured one in two of them, but three times too small in YFe₂, and in 29 crystals whose d ln m/d ln V was 1 or more, another meta-GGA found no magnetic order in half, and typically differed by a factor of two in the rest."}, "notes": ["The remaining notes are on the crystal's structure and ground state.", "Without a U, r²SCAN can turn an insulating oxide or halide with moments into a metal.", "r²SCAN can give a metal moments that are too large, or that the real one lacks, and can choose the wrong order."], "caution": "The crystal's structure or ground state is in some doubt; see the notes after the results.", "structure": {"cell": {"a": 9.497, "c": 7.665}, "sites": [["Sr", "3a", 0, 0, 0], ["Ga", "9d", 0.5547, 0, 0], ["B", "3b", 0, 0, 0.5], ["B", "9e", 0.442, 0, 0.5], ["O", "9e", 0.5889, 0, 0.5], ["O", "9e", 0.855, 0, 0.5], ["O", "18f", 0.0302, 0.2204, 0.1944]], "relaxed_in": "r²SCAN", "starting_structure": "a calculated one from the Alexandria database"}, "values": {"log_moment_slope_with_log_volume": 0.17, "hydrostatic_bulk_modulus_GPa": 159}, "ground_state": {"method": "r²SCAN", "program": "dft", "energy_above_hull_meV_per_atom": 84, "magnetic_order": "ferromagnetic", "kind_of_order_is_decided_in_this_method": false}, "notes_on_the_results": {"notes": ["With 2% less and more volume (steps of 0.02 in ln V), and the shape and atoms relaxed, in the same magnetic order, the pressure changes by +3.33 and −3.05 GPa, which is a bulk modulus of 159 GPa. Each 1% of volume changes a by 0.19% and c by 0.62%.", "The integral of the spin density's size, which is 0.06 μB per atom, changes by −0.34% when squeezed and by +0.35% when stretched, so d ln m/d ln V is 0.17. The net moment doesn't change.", "The remaining notes are on the crystal's structure and ground state.", "The magnetic order is undecided, since a rougher run with opposed spins, which are slight within the atomic spheres, ended near or below parallel spins and wasn't followed up.", "The ground state's Fermi level lies about 0.2 eV below a gap of about 5.2 eV, with 1 hole between them for every 20 atoms. A functional without exact exchange, or a high symmetry, can spread out a carrier that the real crystal traps."]}, "run_times": {"this_property": ["r²SCAN relaxation in a fixed cell, 5 runs (20 atoms, 8×8×8 k-mesh, spin-polarised): from 34 s (2 steps) to 55 s (4 steps) on 16 vCPUs (AMD EPYC), summing to 3.6 min."]}}